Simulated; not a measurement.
{"formula": "Sn3WO6", "space_group": "C2/c", "property": "one free layer's structure and bands, and the energy to peel it off the crystal", "method": {"name": "r²SCAN+rVV10, with HSE06 for the gap that is marked so", "program": "dft", "known_error": "In our tests its exfoliation energies lay within the wide scatter of measurements for three crystals and 35% under the one measurement for a fourth, the gaps of 11 monolayers were on average a fifth narrower than tunnelling spectra give on a substrate (which itself narrows them), and the ionisation energies of three dichalcogenides were within 0.15 eV of the usual values on a substrate, so that with the narrow gaps their affinities came out 0.4 to 0.6 eV too large, while wide-gap BN's ionisation energy was 1.5 eV too small. Those tests were all without HSE06."}, "notes": ["The layer's other figures leave out spin–orbit coupling.", "The layer was relaxed with about 14 Å of vacuum between its images, keeping its symmetry, and wasn't tested for distortions or unstable vibrations. Its cell is converged to about 0.3% by its stress, with any steps made between relaxations in fixed cells.", "The space group and the ground state are the bulk crystal's, as are the sizes of the errors in the later notes, though their warnings about the method hold for the layer too.", "The remaining notes are on the crystal's structure and ground state.", "The gap in r²SCAN+rVV10 is typically 20 to 30% too narrow, by our tests."], "caution": "Some of these results are doubtful; see the notes after them.", "values": {"exfoliation_energy_meV_per_Å2": 32.7, "exfoliation_energy_meV_per_atom": 83, "layer_band_gap_eV": 2.07, "layer_gap_is_direct": true, "layer_valence_top_at": "Γ", "layer_conduction_bottom_at": "Γ", "layer_band_gap_hse06_eV": 2.64, "layer_band_gap_with_spin_orbit_eV": 2.06, "layer_ionisation_energy_eV": 6.06, "layer_electron_affinity_eV": 3.99, "layer_magnetic_order": "none", "layer_thickness_between_outermost_nuclei_Å": 5.59, "layer_strain_when_freed_percent": {"least": -2.5, "greatest": 0.8}, "layer_spacing_in_the_crystal_Å": 6.37, "shortest_contact_between_layers_Å": 2.72}, "structure": {"free_layer": {"layer_group_in_its_standard_setting": "p-1", "cell": {"a": 7.562, "b": 7.414, "gamma": 116.56}, "columns": ["element", "x", "y", "height_Å"], "atoms": [["Sn", 0.6309, 0.2385, -1.649], ["Sn", 0.0901, 0.1492, -1.52], ["Sn", 0.0829, 0.6578, -1.358], ["Sn", 0.9172, 0.3422, 1.358], ["Sn", 0.9099, 0.8508, 1.52], ["Sn", 0.3691, 0.7615, 1.649], ["W", 0.5913, 0.6809, -1.2], ["W", 0.4088, 0.3191, 1.2], ["O", 0.5814, 0.7583, -2.794], ["O", 0.7684, 0.5544, -1.498], ["O", 0.3956, 0.407, -1.098], ["O", 0.9566, 0.3335, -0.811], ["O", 0.8221, 0.8995, -0.451], ["O", 0.4194, 0.7727, -0.391], ["O", 0.5806, 0.2273, 0.391], ["O", 0.1779, 0.1005, 0.451], ["O", 0.0434, 0.6665, 0.811], ["O", 0.6044, 0.593, 1.098], ["O", 0.2316, 0.4456, 1.498], ["O", 0.4186, 0.2417, 2.794]], "relaxed_in": "r²SCAN+rVV10"}, "bulk_crystal": {"cell": {"a": 12.684, "b": 8.04, "c": 13.693, "beta": 111.49}, "sites": [["Sn", "8f", 0.0733, 0.1262, 0.1171], ["Sn", "8f", 0.1624, 0.4364, 0.3721], ["Sn", "8f", 0.1668, 0.1494, 0.8844], ["W", "8f", 0.0792, 0.3689, 0.5913], ["O", "8f", 0.0441, 0.1453, 0.5432], ["O", "8f", 0.0454, 0.4004, 0.0795], ["O", "8f", 0.0634, 0.3568, 0.8799], ["O", "8f", 0.1707, 0.3417, 0.722], ["O", "8f", 0.1869, 0.3926, 0.5307], ["O", "8f", 0.2101, 0.1407, 0.0596]], "relaxed_in": "r²SCAN+rVV10", "starting_structure": "a calculated one from the Materials Project"}}, "ground_state": {"method": "r²SCAN+rVV10", "program": "dft", "energy_above_hull_meV_per_atom": 35, "magnetic_order": "none"}, "notes_on_the_results": {"notes": ["Where the edges lie is less sure than the gap, since other valleys may come close.", "In HSE06, by the DFT code, at the same positions and without spin–orbit coupling, the layer's gap is 2.64 eV, direct or nearly so. The crystal's gap in HSE06 is 2.66 eV.", "In the DFT code's r²SCAN+rVV10, the layer's gap is 2.06 eV with spin–orbit coupling and 2.07 eV without.", "The shortest contact between the crystal's layers is Sn–O, which may be partly a chemical bond, unlike those in the van der Waals crystals of our tests."]}, "run_times": {"this_property": ["r²SCAN+rVV10 single point, 19 runs (40 atoms, 3×3×3 k-mesh): 20 to 41 s each on 16 vCPUs (AMD EPYC), summing to 11 min.", "r²SCAN+rVV10 single point, 3 runs (20 atoms, 9 k-points, cell with vacuum): 28 to 45 s each on 4 vCPUs (AMD EPYC), summing to 1.9 min.", "r²SCAN+rVV10 relaxation in a fixed cell, 6 runs (20 atoms, 9 k-points, cell with vacuum): from 53 s (4 steps) to 2.2 min (10 steps) on 16 vCPUs (AMD EPYC), summing to 9.8 min.", "r²SCAN+rVV10 single point with band energies, 4 runs (20 atoms, 9 k-points, cell with vacuum): from 19 s (bands at 14 k-points) to 78 s (bands at 60 k-points) on 16 vCPUs, summing to 2.4 min.", "HSE06 single point with band energies, 2 runs: 3.3 min (20 atoms, 9 k-points, bands at 1 k-point, cell with vacuum) and 3.7 min (40 atoms, 18 k-points, bands at 3 k-points) on 32 vCPUs (AMD EPYC).", "r²SCAN+rVV10+SOC single point with band energies (20 atoms, 9 k-points, bands at 14 k-points, cell with vacuum): 3.3 min on 16 vCPUs (AMD EPYC).", "Together these used 11 vCPU-hours."]}}